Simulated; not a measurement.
{"formula": "CrTiO4", "space_group": "C2/m", "property": "band gap", "method": {"name": "HSE06, without phonons or spin–orbit coupling", "program": "dft", "known_error": "In our tests on 44 magnetic insulators of 3d metals, HSE06 missed the measured gap, mostly an edge of absorption, by 0.7 eV on average, and was usually too wide."}, "notes": ["The least direct gap is taken within one spin.", "HSE06's band edges were sought on its k-mesh, at points where the ground state's bands lie at or near their edges, and where its own levels pointed to a narrower gap. So a place that symmetry doesn't fix is usually taken from those bands, and is only rough.", "HSE06 can hold up moments and open a false gap in a compound that is really a metal, as many with one d electron or a mixed valence are.", "Coordinates of k are in the reciprocal axes of the conventional cell.", "The remaining notes are on the crystal's structure and ground state.", "r²SCAN+U can choose the wrong magnetic order, or give one to a crystal that really has none."], "values": {"band_gap_eV": 2.08, "gap_type": "indirect", "valence_top_at": "zone-boundary point k = (0, 0, 0.5)", "conduction_bottom_at": "near k = (0, 0.24, 0)", "least_direct_gap_eV": 2.24, "least_direct_gap_at": "near k = (0.05, 0.2, 0.11)", "sizes_of_the_largest_moments_within_atomic_spheres_μB": {"Cr": 1.64, "O": 0.14}}, "structure": {"cell": {"a": 12.256, "b": 3.677, "c": 6.397, "beta": 107.14}, "sites": [["Cr", "4i", 0.1987, 0, 0.2948], ["Ti", "4i", 0.0983, 0, 0.7097], ["O", "4i", 0.0584, 0, 0.3723], ["O", "4i", 0.1348, 0, 0.0194], ["O", "4i", 0.2626, 0, 0.6417], ["O", "4i", 0.3566, 0, 0.2764]], "relaxed_in": "r²SCAN+U (U = 1 eV on Cr and 1.4 eV on Ti)", "starting_structure": "a calculated one from the Alexandria database"}, "ground_state": {"method": "r²SCAN+U", "program": "dft", "energy_above_hull_meV_per_atom": 85, "band_gap_eV": 0.54, "magnetic_order": "ferromagnetic"}, "notes_on_the_results": {"notes": ["Both edges belong to the majority spin.", "The remaining notes are on the crystal's structure and ground state.", "Another structure of this formula, one from Alexandria in space group P2_1/c, lies 35 meV per atom below the crystal."]}, "run_times": {"this_property": ["HSE06 single point with band energies (12 atoms, 72 k-points, bands at 5 k-points, spin-polarised): 20 s on 16 vCPUs (AMD EPYC)."]}}